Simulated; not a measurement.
{"formula": "GeSb4S7", "space_group": "P-3m1", "property": "spin–orbit splittings at the band edges", "method": {"name": "r²SCAN with spin–orbit coupling", "program": "dft", "known_error": "In our tests on 11 semiconductors with no atom heavier than tellurium, r²SCAN's split-off energies were typically 5% under the measured ones (in Carrier and Wei, arXiv:cond-mat/0403409), while its gaps are usually too narrow, and its spin splittings have had only one test against measurement (Sakano et al., arXiv:1205.3005)."}, "notes": ["The bands, and so the gap, were made self-consistent with spin–orbit coupling, with no atom moved.", "The crystal has an inversion, which with time reversal keeps every level twofold, so no band's spins are split.", "The remaining notes are on the crystal's structure and ground state.", "Without spin–orbit coupling, a narrow gap in r²SCAN+rVV10 of a compound of Sb, Te, Hg or Tl can be too wide as well as too narrow."], "caution": "The crystal's structure or ground state is in some doubt; see the notes after the results.", "structure": {"cell": {"a": 3.877, "c": 21.718}, "sites": [["Ge", "1a", 0, 0, 0], ["Sb", "2d", "1/3", "2/3", 0.1544], ["Sb", "2d", "1/3", "2/3", 0.4164], ["S", "1b", 0, 0, 0.5], ["S", "2c", 0, 0, 0.22], ["S", "2d", "1/3", "2/3", 0.6496], ["S", "2d", "1/3", "2/3", 0.9299]], "relaxed_in": "r²SCAN+rVV10", "starting_structure": "a calculated one from the Open Quantum Materials Database"}, "values": {"r²SCAN_gap_without_the_coupling_eV": 0.59, "r²SCAN_gap_with_the_coupling_eV": 0.51, "valence_top_at": "A", "conduction_bottom_at": "A", "valence_spin_splitting_meV": 0, "valence_spin_splitting_coefficient_α_eV_Å": 0, "conduction_spin_splitting_meV": 0, "conduction_spin_splitting_coefficient_α_eV_Å": 0}, "ground_state": {"method": "r²SCAN+rVV10", "program": "dft", "energy_above_hull_meV_per_atom": 87, "magnetic_order": "none"}, "notes_on_the_results": {"notes": ["Without the coupling, neither edge is a threefold level that lies clear of the other bands, so no split-off energy is given.", "The remaining notes are on the crystal's structure and ground state.", "Another structure of this formula, one built by analogy with a form of SnSb₄S₇, in space group P2_1/m, whose strongest bonds, judged by their lengths, form chains, lies 62 meV per atom below the crystal."]}, "run_times": {"this_property": ["r²SCAN single point, 2 runs (12 atoms): 6 s (36 k-points) and 13 s (200 k-points) on 4 vCPUs (AMD EPYC).", "r²SCAN single point with band energies (12 atoms, 144 k-points, bands at 60 k-points): 14 s on 16 vCPUs (AMD EPYC).", "r²SCAN single point with band energies (12 atoms, 144 k-points, bands at 3 k-points): 9 s on 4 vCPUs (AMD EPYC).", "r²SCAN+SOC single point with band energies (12 atoms, 98 k-points, with a search for the band edges over many further k-points): 13 s on 16 vCPUs (AMD EPYC).", "Together these used 9.1 vCPU-minutes."]}}